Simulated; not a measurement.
{"formula": "Ba12Pt5As", "space_group": "C2/m", "property": "orbital make-up of the electronic states", "method": {"name": "r²SCAN+rVV10, with Löwdin's projections of the states", "program": "our DFT code", "known_error": "In our tests on 61 crystals, our DFT code and VASP agreed within 0.05 eV on a centre and 1 point on a share nine times in ten, but another choice of orbitals often changes a share by 10 to 60% of itself, and typically moves a centre by 0.1 eV, or by 0.3 for an early metal's d and 0.7 for a metal's p."}, "notes": ["Our DFT code projects the states on free atoms' orbitals, made orthogonal by Löwdin's method, and our own script averages over energy, so counts and shares are approximate.", "A shell's centre is the mean energy of the middle 80% of its filled states, over all its element's atoms, and its marks are the means around their 10% and 90% points. Its count includes its share of the bonds, so a formally empty shell has one too.", "Energies are from the Fermi level, and states are counted down to −12 eV, or −17 for Ba 5p, As 4s and As 4p. A shell may have gaps between its marks, so its centre is a mean and needn't be a level. Weight in a distant band can pull a mark far out, and the centre too.", "Densities of states are of both spins, and are converged to about 5%, except beside narrow peaks and in dips. Those at the Fermi level are averaged over about 0.1 eV, so beside a steep edge they take in its tail.", "The rest of the states lies in shells that aren't named, such as most elements' outer s, or in no orbital, as between the atoms. Most metals' empty p shells aren't projected on, so their neighbours' counts and shares take in part of that weight.", "The empty d shell of Ba is projected on for the shares, and not for the counts.", "The d shell of Ba is wide enough to take in part of the neighbours' states, so its weight at the Fermi level can be too high.", "These states are calculated without spin–orbit coupling, which would split Ba 5p and Pt 5d."], "values": {"filled_shells": {"Ba 5p": {"electrons_per_atom": 6.0, "centre_eV": -14.17, "lower_mark_eV": -14.4, "upper_mark_eV": -14.0}, "Pt 5d": {"electrons_per_atom": 9.5, "centre_eV": -2.99, "lower_mark_eV": -3.3, "upper_mark_eV": -2.7}, "As 4s": {"electrons_per_atom": 1.8, "centre_eV": -9.74, "lower_mark_eV": -11.4, "upper_mark_eV": -9.2}, "As 4p": {"electrons_per_atom": 5.0, "centre_eV": -1.95, "lower_mark_eV": -2.8, "upper_mark_eV": -1.1}}, "states_at_the_fermi_level_per_eV_per_atom": 0.68, "mean_states_per_eV_per_atom_in_ranges_from_the_fermi_level": {"−1.5 to 0 eV": 0.41, "−0.3 to 0 eV": 0.58, "0 to 0.3 eV": 0.68, "0 to 1.5 eV": 1.18}, "shares_at_the_fermi_level_percent": {"Ba 5d": 64, "As 4p": 5, "Pt 5d": 2, "the rest": 29}, "states_at_the_fermi_level_per_eV_per_atom_of_its_element": {"Ba 5d": 0.65, "Pt 5d": 0.039, "As 4s": 0.023, "As 4p": 0.65}}, "structure": {"cell": {"a": 7.937, "b": 13.75, "c": 15.33, "beta": 99.75}, "sites": [["Ba", "4i", 0.1972, 0, 0.6133], ["Ba", "4i", 0.3692, 0, 0.1099], ["Ba", "8j", 0.1305, 0.1667, 0.8897], ["Ba", "8j", 0.2069, 0.3301, 0.6134], ["Pt", "2a", 0, 0, 0], ["Pt", "4g", 0, 0.333, 0], ["Pt", "4h", 0, 0.1668, 0.5], ["As", "2d", 0, 0.5, 0.5]], "relaxed_in": "r²SCAN+rVV10", "starting_structure": "a calculated one from the Alexandria database"}, "ground_state": {"method": "r²SCAN+rVV10", "program": "our DFT code", "energy_above_hull_meV_per_atom": 42, "magnetic_order": "none"}, "notes_on_the_results": {"notes": ["Within 1.5 eV of the Fermi level the density of states, per eV and atom and averaged over about 0.1 eV, is highest (1.90) at +1.30 eV. Unaveraged, it is under 0.002, as in a gap or a very light band, from about −1.81 to −1.46 eV."]}, "run_times": {"this_property": ["Our DFT code, r²SCAN+rVV10 single point with density of states, 2 runs (18 atoms, 108 k-points, 500-point k-mesh for the density of states): 3.5 to 4.1 min each on 16 vCPUs (Intel Xeon).", "Of these, the runs added for the analysis of the shells (methods run: r²SCAN+rVV10) used 65 vCPU-minutes.", "Of these, the runs added for the analysis of the Fermi level (methods run: r²SCAN+rVV10) used 56 vCPU-minutes.", "A calculation may also rest on runs that weren't added for it."]}}